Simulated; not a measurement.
{"formula": "Ti6Co5Cu", "space_group": "Immm", "property": "magnetocrystalline anisotropy and orbital moments", "method": {"name": "r²SCAN with spin–orbit coupling, in the projected form, by second variation, summed by tetrahedra", "program": "dft", "known_error": "On 20 ferromagnetic metals in our tests, given their measured structures and orders, it had the measured easy direction for 16 and the anisotropy constant within a factor of two for 10, but another order can reverse its sign. r²SCAN has no unique form for spins that can tilt. On 60 random magnets with small cells, in the DFT code but with smearing, older PAW data and coarser k-meshes, the spin–orbit part in its multicollinear form, which we trust less, differed from the projected form's by a median of 21%, and had the other sign for 6. In the projected form, second variation came within 10% of self-consistent runs for 56 of the 58 of those that had both."}, "notes": ["The anisotropy field is 2K/M, the magnetic hardness is √(K/μ₀M²), and the bound on the energy product is for a coercivity as large as that field.", "The anisotropy is for 0 K, and includes the dipolar energy. We haven't tested the orbital moments against measurements.", "An element's sites are numbered as they come in the structure.", "The remaining notes are on the crystal's structure and ground state.", "r²SCAN puts the magnetic metals Cr, Fe and Co too low in energy beside many of their compounds, so one that has been made can seem unstable, most of all where that element is among its competing phases.", "r²SCAN can give a metal moments that are too large, or that the real one lacks, and can choose the wrong order."], "caution": "Some of these results are doubtful; see the notes after them.", "values": {"anisotropy_constant_MJ_per_m3": 0.0061, "anisotropy_energy_meV_per_magnetic_atom": 0.0012, "easy_axis": "a", "hard_axis": "b", "direction_is_clear_of_the_k_point_error": true, "anisotropy_field_T": 0.057, "magnetic_hardness_parameter": 0.33, "bound_on_the_energy_product_kJ_per_m3": 10, "spin_magnetisation_T": 0.27, "orbital_moments_μB": {"spins along a": {"Ti1": -0.015, "Ti2": -0.01, "Co1": 0.047, "Co2": 0.045, "Co3": 0.046, "Cu": 0.005}, "spins along c": {"Ti1": -0.007, "Ti2": -0.014, "Co1": 0.046, "Co2": 0.045, "Co3": 0.046, "Cu": 0.005}}}, "structure": {"cell": {"a": 4.248, "b": 6.001, "c": 12.742}, "sites": [["Ti", "4g", 0, 0.2469, 0], ["Ti", "8l", 0, 0.2512, 0.3321], ["Co", "2b", 0, 0.5, 0.5], ["Co", "4i", 0, 0, 0.1668], ["Co", "4j", 0.5, 0, 0.334], ["Cu", "2c", 0.5, 0.5, 0]], "relaxed_in": "r²SCAN", "starting_structure": "a calculated one from the Alexandria database"}, "ground_state": {"method": "r²SCAN", "program": "dft", "energy_above_hull_meV_per_atom": 27, "magnetic_order": "ferromagnetic"}, "notes_on_the_results": {"notes": ["Spin–orbit coupling is added to the collinear state by second variation. In r²SCAN the spin moments within atomic spheres are Ti1 −0.39, Ti2 −0.32, Co1 1.47, Co2 1.47, Co3 1.48, Cu −0.08 μB. The magnetic atoms are taken to be those of Co1, Co2 and Co3.", "The easiest direction is a. Spins along c cost 0.0012 meV per magnetic atom more, and along b, the hardest, 0.0022. The barrier between the first two is K = 0.0061 MJ/m³, to within about 0.0017 from the k-points and how they are summed.", "In meV per magnetic atom, the energy along c less that along a is made of −0.0003 from spin–orbit coupling in second variation with smearing, +0.0003 from removing the smearing and +0.0013 from the dipolar fields between the atoms (without a sample's shape). Half the change in each element's spin–orbit energy is Ti +0.0008, Co −0.0007, Cu −0.0004. That splits what two elements cause together equally between them, and would add up to the first part if second order were exact. The shares leave out what removing the smearing adds, so they are at best a rough guide to which element causes the anisotropy.", "Orbital moments are means over a site's atoms, projected on orthogonalised (Löwdin) atomic orbitals, in second variation, and positive where parallel to the atom's spin.", "The elements' parts nearly cancel, so second variation may be far off a self-consistent result.", "The dipolar part is summed over the spin density of the run without spin–orbit coupling. It leaves out each atom's field on itself, taking an atom to be all the points that lie nearest to it.", "In its projected form, r²SCAN sees the spin density only along the direction that is being tested, so a tilt of the spins away from that direction has no exchange field.", "The finest k-mesh has 1,944 points. The directions' energies are summed on it by tetrahedra, which have no smearing but converge more slowly with the k-mesh. The density, the spin and orbital moments and the elements' shares have a Gaussian smearing of 0.1 eV. The PAW data and the cutoff, of 561 eV, are the defaults of the DFT code."]}, "run_times": {"this_property": ["r²SCAN single point (12 atoms, 243 k-points, spin-polarised): 1.9 min on 4 vCPUs (Intel Xeon).", "NumPy and SciPy, dipolar sum over the spin density: 18 s on 4 vCPUs (Intel Xeon).", "r²SCAN single point with force-theorem magnetic anisotropy, continued from the converged state (12 atoms, 243 k-points, 1,944-point k-mesh for the non-self-consistent bands, spin-polarised): 18 min on 4 vCPUs (Intel Xeon).", "Together these used 80 vCPU-minutes."]}}